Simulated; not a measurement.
{"formula": "Mg3Si9B36C", "space_group": "R3m", "property": "electric field gradients and quadrupole couplings", "method": {"name": "r²SCAN", "program": "dft", "known_error": "In our tests on 74 crystals, 83 quadrupole couplings of various elements lay typically 10% from the measured ones, and within 25% four times in five, though small ones can be far off."}, "notes": ["The gradients are for atoms at rest. Vzz is the tensor's principal value of largest size. A coupling is the size of eQVzz/h, for the isotope's tabulated quadrupole moment Q (Stone, IAEA, INDC(NDS)-0833, 2021). A site's number counts its element's sites in the structure's order.", "The remaining notes are on the crystal's structure and ground state.", "The gap in r²SCAN is typically 20 to 30% too narrow, by our tests."], "caution": "Some of these results are doubtful; see the notes after them.", "values": {"sites": {"Mg": {"Vzz_1e21_V_per_m2": 0.37, "asymmetry": 0.57, "isotope": "25Mg", "quadrupole_coupling_size_MHz": 1.78, "highest_NQR_line_MHz": 0.504}, "Si1": {"Vzz_1e21_V_per_m2": 0.9, "asymmetry": 0.0}, "Si2": {"Vzz_1e21_V_per_m2": 1.23, "asymmetry": 0.0}, "Si3": {"Vzz_1e21_V_per_m2": -0.188, "asymmetry": 0.0}, "Si4": {"Vzz_1e21_V_per_m2": 3.13, "asymmetry": 0.3}, "Si5": {"Vzz_1e21_V_per_m2": 3.19, "asymmetry": 0.18}, "B1": {"Vzz_1e21_V_per_m2": -1.56, "asymmetry": 0.15, "Vzz_axis": "towards a neighbouring Si", "isotope": "11B", "quadrupole_coupling_size_MHz": 1.53, "highest_NQR_line_MHz": 0.768}, "B2": {"Vzz_1e21_V_per_m2": -0.7, "asymmetry": 0.15, "Vzz_axis": "along c", "isotope": "11B", "quadrupole_coupling_size_MHz": 0.686, "highest_NQR_line_MHz": 0.344}, "B3": {"Vzz_1e21_V_per_m2": 0.74, "asymmetry": 0.64, "Vzz_axis": "at right angles to c", "isotope": "11B", "quadrupole_coupling_size_MHz": 0.728, "highest_NQR_line_MHz": 0.388}, "B4": {"Vzz_1e21_V_per_m2": -1.1, "asymmetry": 0.33, "Vzz_axis": "towards a neighbouring C", "isotope": "11B", "quadrupole_coupling_size_MHz": 1.08, "highest_NQR_line_MHz": 0.548}, "B5": {"Vzz_1e21_V_per_m2": -1.19, "asymmetry": 0.29, "Vzz_axis": "at right angles to c (towards a neighbouring B)", "isotope": "11B", "quadrupole_coupling_size_MHz": 1.17, "highest_NQR_line_MHz": 0.593}, "B6": {"Vzz_1e21_V_per_m2": 0.52, "asymmetry": 0.55, "Vzz_axis": "at 83° to its shortest bond (to B)", "isotope": "11B", "quadrupole_coupling_size_MHz": 0.512, "highest_NQR_line_MHz": 0.269}, "B7": {"Vzz_1e21_V_per_m2": 0.43, "asymmetry": 0.91, "Vzz_axis": "at 53° to its shortest bond (to B)", "isotope": "11B", "quadrupole_coupling_size_MHz": 0.426, "highest_NQR_line_MHz": 0.241}, "B8": {"Vzz_1e21_V_per_m2": -1.04, "asymmetry": 0.21, "Vzz_axis": "at right angles to c (towards a neighbouring B)", "isotope": "11B", "quadrupole_coupling_size_MHz": 1.02, "highest_NQR_line_MHz": 0.515}, "C": {"Vzz_1e21_V_per_m2": -0.86, "asymmetry": 0.0}}}, "structure": {"cell": {"a": 10.084, "c": 16.382}, "sites": [["Mg", "9b", 0.1653, 0.8347, 0], ["Si", "3a", 0, 0, 0.1011], ["Si", "3a", 0, 0, 0.2445], ["Si", "3a", 0, 0, 0.6257], ["Si", "9b", 0.132, 0.868, 0.2769], ["Si", "9b", 0.2027, 0.7973, 0.7303], ["B", "9b", 0.0969, 0.9031, 0.5676], ["B", "9b", 0.1482, 0.8518, 0.4004], ["B", "9b", 0.1901, 0.8099, 0.6062], ["B", "9b", 0.2474, 0.7526, 0.4404], ["B", "18c", 0.0034, 0.1765, 0.8694], ["B", "18c", 0.0084, 0.3035, 0.5539], ["B", "18c", 0.0438, 0.3714, 0.4519], ["B", "18c", 0.1557, 0.4876, 0.1384], ["C", "3a", 0, 0, 0.7371]], "relaxed_in": "r²SCAN", "starting_structure": "a calculated one from the Materials Project"}, "ground_state": {"method": "r²SCAN", "program": "dft", "energy_above_hull_meV_per_atom": 0, "magnetic_order": "none"}, "notes_on_the_results": {"notes": ["By Löwdin's projections, B1's p orbital along the axis of Vzz holds 1.02 electrons, and the two across it 0.74 each on average; B4's p orbital along the axis of Vzz holds 0.81 electrons, and the two across it 0.70 each on average; B5's p orbital along the axis of Vzz holds 0.93 electrons, and the two across it 0.75 each on average. These counts move charge from anions to cations, so they compare only between sites with like neighbours, and to about 0.03 electron. In our tests such counts followed large changes of a gradient, but not always those of about 10%.", "Where the asymmetry is near 1, Vzz's sign and axis say little."]}, "run_times": {"this_property": ["r²SCAN single point with electric field gradients (49 atoms, 108 k-points): 11 s on 16 vCPUs (AMD EPYC).", "r²SCAN single point (49 atoms, 108 k-points): 21 s on 16 vCPUs (AMD EPYC).", "Together these used 8.5 vCPU-minutes."]}}